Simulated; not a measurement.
{"formula": "LaYbS3", "space_group": "Pnma", "property": "phonon spectrum", "method": {"name": "harmonic phonons by finite displacements in r²SCAN", "program": "The DFT code for the forces and phonopy 4.13 for the interpolation, with our own scripts for the force constants and sums", "known_error": "Our tests against measurement had no spectrum whose electrons changed their state."}, "notes": ["Wavevectors q are in the reciprocal axes of the conventional cell.", "The values leave out spin–orbit coupling.", "The remaining notes are on the crystal's structure and ground state.", "r²SCAN binds trivalent Yb too weakly, by about 0.6 eV for each Yb atom beyond its usual error, and divalent YbCl₂ by 0.4, in our tests against measurement. It also puts Yb's filled 4f levels too high, which narrows the gap of a compound of divalent Yb or closes it.", "The ground state's band edges weren't searched for again with spin–orbit coupling, so its gap with that may be too wide. The ground state's two gaps alone don't show whether spin–orbit coupling has inverted the bands.", "Beside the open 4f shell of trivalent Ce, Eu or Yb, the gap in r²SCAN usually opens at the 4f levels, and was 4 to 8 times too narrow in our tests on five oxides.", "r²SCAN can choose the wrong magnetic order, or give one to a crystal that really has none."], "caution": "Some of these results are doubtful; see the notes after them.", "structure": {"cell": {"a": 7.418, "b": 9.958, "c": 6.665}, "sites": [["La", "4c", 0.0939, 0.25, 0.463], ["Yb", "4a", 0, 0, 0], ["S", "4c", 0.4531, 0.25, 0.6326], ["S", "8d", 0.1873, 0.5678, 0.6766]], "relaxed_in": "r²SCAN", "starting_structure": "a calculated one from the Materials Project"}, "values": {"has_imaginary_modes": null, "highest_frequency_cm-1": null, "mean_frequency_cm-1": null, "zero_point_energy_meV_per_atom": null, "vibrational_entropy_J_per_K_mol_atoms": null, "isochoric_heat_capacity_J_per_K_mol_atoms": null}, "ground_state": {"method": "r²SCAN", "program": "dft", "energy_above_hull_meV_per_atom": 67, "magnetic_order": "antiferromagnetic", "kind_of_order_is_decided_in_this_method": false}, "notes_on_the_results": {"notes": ["The spectrum isn't settled, since shifts of the atoms by about 0.003 Å changed the energy or the moments by more than harmonic forces allow.", "So the following numbers, which the forces give all the same, don't count as values. They may be far off, and show neither that the crystal is stable nor that it would distort. They were found by frozen waves at 8 distinct wavevectors, interpolated by phonopy from a superlattice that is at least 13 Å across. Its magnetic state has less symmetry than its space group, as has any distortion that comes with it, which can split modes, and where it makes two kinds of one named point, the softer is listed. The lowest mode is 23 cm⁻¹ at Γ.", "At Γ the optical modes are at 23, 64, 65, 67, 67, 69, 75, 77, 78, 82, 86, 89, 94, 96, 110, 112, 114, 117, 124, 129, 133, 138, 140, 142, 144, 145, 145, 160, 163, 166, 166, 175, 186, 201, 203, 206, 212, 216, 222, 230, 235, 242, 244, 262, 263, 267, 272, 273, 275, 281, 282, 282, 284, 300, 308, 312 and 323 cm⁻¹. No mode elsewhere is higher.", "On the zone's boundary, where a wave doubles the cell, the lowest mode at each point is 31 cm⁻¹ at q = (0, 1/2, 0), 32 cm⁻¹ at q = (1/2, 0, 1/2), 34 cm⁻¹ at q = (0, 0, 1/2), 38 cm⁻¹ at q = (1/2, 1/2, 0), 41 cm⁻¹ at q = (1/2, 0, 0), 43 cm⁻¹ at q = (0, 1/2, 1/2) and 50 cm⁻¹ at q = (1/2, 1/2, 1/2). The softest has 40% of its kinetic energy on Yb, 37% on La and 23% on S, and moves the atoms mostly along c.", "With every imaginary mode taken as a real one of the same size, the sums over the zone give a mean frequency of 167 cm⁻¹, a zero-point energy of 31.1 meV per atom, and at 298 K an entropy of 35.0 and a heat capacity of 23.4 J/(K·mol of atoms). The lowest gap in the spectrum runs from 186 to 200 cm⁻¹.", "The remaining notes are on the crystal's structure and ground state.", "The crystal's relaxation began in space group Pna2_1 with 20 atoms in the primitive cell, and ended within 0.03 Å of the higher symmetry of space group Pnma.", "Another structure of this formula, a measured one (COD 1532896) in space group Cmcm, lies 15 meV per atom below the crystal.", "The magnetic order is undecided, since the lowest states are too close to rank with confidence."]}, "run_times": {"this_property": ["r²SCAN single point, 6 runs (40 atoms, 64 k-points, spin-polarised): 15 to 48 min each on 16 vCPUs (Intel Xeon), summing to 3.6 h.", "r²SCAN single point, 140 runs (spin-polarised): from 19 min (40 atoms, 64 k-points) to 3.5 h (80 atoms, 32 k-points) on 32 vCPUs, summing to 139 h.", "r²SCAN single point, with its SCF unconverged, 53 runs (40 atoms, 64 k-points, spin-polarised): 23 min to 2.9 h each on 16 vCPUs, summing to 56 h.", "r²SCAN single point, with its SCF unconverged, 117 runs (80 atoms, 32 k-points, spin-polarised): 20 to 99 min each on 32 vCPUs, summing to 92 h.", "phonopy, phonon spectrum and thermal properties from given force constants (20 atoms): 1 s on 4 vCPUs (AMD EPYC).", "Together these used 8342 vCPU-hours."]}}